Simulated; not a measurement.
{"formula": "PbZrO3", "space_group": "Amm2", "property": "surface energy and band edges", "of": {"face": "(1 0 0)", "terminations": ["PbO, with ZrO2 at 2.07 Å beneath it as cut", "ZrO2, with PbO at 2.07 Å beneath it as cut"]}, "method": {"name": "r²SCAN on a slab, with HSE06 for the band edges that are marked so", "program": "dft", "known_error": "In our tests on ten faces, ionisation energies were on average 0.4 eV off in HSE06 and 0.8 in r²SCAN, and up to 1.1 and 1.7 too low (MgO), and seven faces' affinities 0.3 and 0.4 eV off on average, and up to 0.9 and 1.2; the surface energy is untested."}, "notes": ["The cut breaks 11.3 Pb–O (2.65 Å) and 5.6 Zr–O (2.09 Å) bonds per nm², for the two new faces together.", "The slab's two sides differ, so its energy and stress are their means, and any pair of numbers is in the order of the terminations.", "The slab is bare and stoichiometric. A learned potential (PET-OMat) chose its cut and starting positions, from which r²SCAN relaxed it, with its middle held. A reconstruction may have been missed.", "The remaining notes are on the crystal's structure and ground state.", "A real form can lie above another if it is made at high pressure or temperature. DFT can also misrank two forms, as r²SCAN puts rutile above anatase, and hcp Co above bcc.", "The gap in r²SCAN is typically 20 to 30% too narrow, by our tests.", "With spin–orbit coupling a gap in r²SCAN is usually too narrow, so it needn't be nearer the real one than the gap without."], "caution": "The crystal's structure or ground state is in some doubt; see the notes after the results.", "values": {"mean_surface_energy_J_per_m2": 0.92, "ionisation_energy_eV": [5.59, 4.82], "electron_affinity_eV": [2.47, 1.71], "ionisation_energy_hse06_eV": [5.97, 5.18], "electron_affinity_hse06_eV": [2.28, 1.49], "mean_tensile_surface_stress_averaged_over_directions_N_per_m": 1.3, "outer_atoms_move_out_from_slab_middle_A": [{"Pb": -0.15, "O": -0.03}, {"Zr": -0.11, "O": -0.05}]}, "structure": {"cell": {"a": 4.134, "b": 5.894, "c": 6.024}, "sites": [["Pb", "2a", 0, 0, 0], ["Zr", "2b", 0.5, 0, 0.4408], ["O", "2a", 0, 0, 0.389], ["O", "4e", 0.5, 0.2342, 0.1516]], "relaxed_in": "r²SCAN", "starting_structure": "a calculated one from the Materials Project", "slab": {"atoms": 30, "thickness_A": 24.8, "surface_cell": {"a": 4.21, "b": 4.21, "gamma": 91.3}}}, "ground_state": {"method": "r²SCAN", "program": "dft", "energy_above_hull_meV_per_atom": 41, "magnetic_order": "none"}, "notes_on_the_results": {"notes": ["The values leave out spin–orbit coupling, which takes the crystal's gap from 3.12 to 2.84 eV, and can move both band edges.", "Another cut of this face gives 0.92 J/m².", "The remaining notes are on the crystal's structure and ground state.", "Another structure of this formula, a measured one (COD 2003071) in space group Pbam, lies 8 meV per atom below the crystal."]}, "run_times": {"this_property": ["The learned potential PET-OMat, first guess at the structure, which DFT may not use (5 atoms): 10 s on 4 vCPUs (AMD EPYC).", "The learned potential PET-OMat, screening and relaxations of candidate slabs, 4 runs (at most 128 atoms): from 64 s (1 face) to 3.2 min (12 faces) on 16 vCPUs, summing to 7.0 min.", "r²SCAN single point, 17 runs: from 3 s (5 atoms, 150 k-points) to 98 s (10 atoms, 1,456 k-points) on 4 vCPUs, summing to 9.2 min.", "r²SCAN single point, 7 runs: from 28 s (35 atoms, 20 k-points, cell with vacuum) to 3.6 min (70 atoms, 70 k-points, cell with vacuum) on 16 vCPUs, summing to 9.8 min.", "r²SCAN single point (60 atoms, 91 k-points, cell with vacuum): 7 s on one H100 GPU.", "r²SCAN relaxation in a fixed cell, 2 runs (16 k-points, cell with vacuum): 33 s (20 atoms, 7 steps) and 41 s (30 atoms, 8 steps) on 4 vCPUs.", "r²SCAN relaxation in a fixed cell, 4 runs (cell with vacuum): from 19 s (25 atoms, 12 k-points, 6 steps) to 50 s (60 atoms, 8 k-points, 10 steps) on 16 vCPUs, summing to 2.0 min.", "r²SCAN single point with band energies, 3 runs (cell with vacuum): from 18 s (30 atoms, 25 k-points, bands at 34 k-points) to 90 s (60 atoms, 15 k-points, bands at 35 k-points) on 16 vCPUs (AMD EPYC), summing to 2.4 min.", "r²SCAN single point with band energies, 2 runs (5 atoms, bands at 1 k-point): 5 s (105 k-points) and 5 s (5×5×5 k-mesh) on 4 vCPUs (AMD EPYC).", "HSE06 single point with band energies (5 atoms, 105 k-points, bands at 5 k-points): 9 s on 16 vCPUs (Intel Xeon).", "HSE06 single point, 3 runs (cell with vacuum): from 56 s (20 atoms, 9 k-points) to 6.4 min (40 atoms, 6 k-points) on 16 vCPUs (AMD EPYC), summing to 9.0 min.", "Together these used 8.8 vCPU-hours and 7 s of an H100.", "These runs were for 6 cuts of its faces together."]}}